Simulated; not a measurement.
{"formula": "MnAs", "space_group": "P6_3/mmc", "property": "relaxed structure and ground state", "method": {"name": "r²SCAN", "program": "ABINIT 10.8.3", "in_general": "The crystal is relaxed with density functional theory in ABINIT, a plane-wave PAW code, using r²SCAN, a meta-GGA functional, with spin. DFT starts from a learned potential's guess (PET-MAD or PET-OMat) where that lies near the starting structure, and from the starting structure too where the guess goes far. A few collinear magnetic orders are tried wherever a moment survives, and the relaxation keeps the starting symmetry unless such an order lowers it. All this is at 0 K, for perfectly ordered crystals, without zero-point energy, spin–orbit coupling, a Hubbard U or long-range dispersion forces. ABINIT's PAW files are the JTH set, which was made with PBE.", "caveats": ["In our tests r²SCAN made most magnetic metals' net moments too large, a few by over half. A weak moment can be several times too large, and even a large one may not be real.", "It is sometimes given in P6₃mc, a subgroup of this structure's P6₃/mmc."]}, "notes": ["In our tests r²SCAN made most magnetic metals' net moments too large, a few by over half. A weak moment can be several times too large, and even a large one may not be real."], "values": {"volume_Å3_per_atom": 17.4, "density_g_per_cm3": 6.2, "formation_energy_eV_per_atom": -0.447, "band_gap_eV": 0.0, "magnetic_order": "ferromagnetic", "net_spin_moment_μB_per_formula_unit": 3.66, "largest_atomic_spin_moment_μB": 3.73}, "structure": {"cell": {"a": 3.751, "c": 5.71}, "sites": [["Mn", "2a", 0, 0, 0], ["As", "2c", "1/3", "2/3", 0.25]], "relaxed_in": "r²SCAN", "starting_structure": "a measured one from the Crystallography Open Database", "before_relaxation": {"space_group": "P6_3/mmc", "cell": {"a": 3.71, "c": 5.691}, "sites": [["Mn", "2a", 0, 0, 0], ["As", "2c", "1/3", "2/3", 0.25]]}}, "measured": ["Measured at an unlisted temperature: a = 3.710 Å and c = 5.691 Å (Wyckoff, Crystal Structures, volume 1, 1963; COD 9008898). That cell is probably in the old kX units, and so may be 0.2% too short. The relaxed volume is 2.6% larger."], "notes_on_the_results": {"notes": ["Relaxed MnAs: space group P6_3/mmc, 4 atoms in the primitive cell, 17.40 Å³ per atom, 6.20 g/cm³", "Neighbours: Mn has 6 As at 2.59 Å and 2 Mn at 2.86 Å [MnAs₆ octahedron]. As has 6 Mn at 2.59 Å.", "Formation energy: −0.447 eV per atom, from antiferromagnetic δ-Mn (space group Im-3m, lower in r²SCAN than its usual form) and black As (space group Cmce, not its usual form).", "Magnetism: ferromagnetic, with a net moment of 3.66 μB per formula unit (μ₀M = 1.226 T). The moments within atomic spheres, whose radii are about 0.4 of each atom's shortest bond and so grow with it, are Mn 3.73, As −0.17 μB.", "This is the lowest state found from nine collinear starts. On the structure relaxed from parallel spins, rougher runs with fewer k-points give the states these energies in meV per Mn, by the share of Mn–Mn pairs that are opposed: parallel, 0; half at 2.86 Å, none at 3.75 Å and none at 6.49 Å, +66; all at 2.86 Å, 2/3 at 3.75 Å and 2/3 at 6.49 Å, +77; all at 2.86 Å, 2/3 at 3.75 Å and 1/3 at 6.49 Å, +84. With each relaxed and with the full k-points, the best other state of short period lies 73 meV per Mn higher. An order that turns over less often, as with two layers up and two down, or unevenly, as with one spin in four, lies closer to parallel spins, at +60 meV per Mn with the full k-points, but isn't counted as the best other state. The list leaves out further states, from +91 up.", "Band gap (r²SCAN): none, so it is a metal. The density of states at the Fermi level, averaged over about 0.1 eV, is 0.38 per eV per atom. Its spin polarisation is 5%, in favour of the majority spin."]}, "run_times": {"this_calculation": ["The learned potential PET-OMat, first guess at the structure, which DFT may not use (4 atoms): 8 s on 4 vCPUs (Intel Xeon).", "ABINIT, r²SCAN single point, 14 runs (spin-polarised): from 2.1 min (4 atoms, 486 k-points, light settings) to 82 min (16 atoms, 216 k-points, light settings) on 16 vCPUs, summing to 4.9 h.", "The learned potential PET-OMat, finite-difference Hessian to precondition DFT's relaxation, 6 runs: from 7 s to 10 s (both of those: 4 atoms) on 4 vCPUs (Intel Xeon), summing to 52 s.", "ABINIT, r²SCAN relaxation, 6 runs (spin-polarised): from 5.3 min (4 atoms, 384 k-points, 4 steps) to 54 min (4 atoms, 1,960 k-points, 8 steps) on 16 vCPUs, summing to 3.3 h.", "ABINIT, r²SCAN single point with band energies (4 atoms, 1,960 k-points, bands at 138 k-points, spin-polarised): 10 min on 16 vCPUs (Intel Xeon).", "Together these used 134 vCPU-hours."]}}